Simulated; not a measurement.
{"formula": "AuCl3", "space_group": "P2_1/c", "property": "relaxed structure and ground state", "method": {"name": "revPBE+D3", "program": "dft", "in_general": "The crystal is relaxed with density functional theory in a plane-wave PAW code, using revPBE+D3, with spin. That is revPBE, a GGA functional, with the D3(BJ) correction for dispersion forces. DFT starts from a learned potential's guess (PET-MAD or PET-OMat) where that lies near the starting structure, and from the starting structure too where the guess goes far. A few collinear magnetic orders are tried wherever a moment survives, and the relaxation keeps the starting symmetry unless such an order lowers it. All this is at 0 K, for perfectly ordered crystals, without zero-point energy, spin–orbit coupling or a Hubbard U."}, "values": {"volume_Å3_per_atom": 25.92, "density_g_per_cm3": 4.86, "formation_energy_eV_per_atom": -0.307, "band_gap_eV": 1.15, "least_direct_gap_eV": 1.24, "magnetic_order": "none"}, "structure": {"cell": {"a": 6.43, "b": 10.986, "c": 6.343, "beta": 112.24}, "sites": [["Au", "4e", 0.0289, 0.0885, 0.2388], ["Cl", "4e", 0.2166, 0.6611, 0.1087], ["Cl", "4e", 0.2667, 0.0044, 0.0678], ["Cl", "4e", 0.3226, 0.1716, 0.5311]], "relaxed_in": "revPBE+D3", "starting_structure": "a measured one from the Crystallography Open Database", "before_relaxation": {"space_group": "P2_1/c", "cell": {"a": 6.57, "b": 11.04, "c": 6.44, "beta": 113.3}, "sites": [["Au", "4e", 0.0415, 0.0868, 0.2337], ["Cl", "4e", 0.18, 0.662, 0.105], ["Cl", "4e", 0.258, 0.003, 0.059], ["Cl", "4e", 0.335, 0.169, 0.509]]}}, "measured": ["Measured at an unlisted temperature: a = 6.570 Å, b = 11.040 Å, c = 6.440 Å and β = 113.30° (Clark et al., Acta Crystallographica, 1958; COD 2310075). The relaxed volume is 3.3% smaller. In the measured cell, the relaxed fractional coordinates put every atom within 0.24 Å of its measured place."], "notes_on_the_results": {"notes": ["Relaxed AuCl₃: space group P2_1/c, 16 atoms in the primitive cell, 25.92 Å³ per atom, 4.86 g/cm³", "Neighbours: Au has 4 Cl (2 at 2.28 and 2 at 2.37 Å) [AuCl₄ square, angles 85 to 93°]. Cl1 has 1 Au at 2.28 Å. Cl2 has 2 Au at 2.37 Å (95° apart). Cl3 has 1 Au at 2.28 Å. The shortest Au–Au distance is 3.50 Å.", "The strongest bonds, judged by their lengths, form separate Au₂Cl₆ groups, and the shortest contact between those is Cl–Cl at 3.40 Å.", "DFT ends in this structure both from the starting structure and from a learned potential's guess.", "Formation energy: −0.307 eV per atom, from fcc Au (space group Fm-3m) and Cl₂ molecules.", "Magnetism: no moments survive from a start with parallel spins.", "Band gap (revPBE+D3): 1.15 eV, indirect, from the zone-boundary point k = (0.5, 0, 0) to a point near k = (0.58, 0, −0.41). The least direct gap is 1.24 eV, at a point near k = (0.55, 0, −0.22). Here k is in the reciprocal axes of the conventional cell."]}, "run_times": {"this_calculation": ["revPBE+D3 single point, 2 runs (16 atoms, spin-polarised): 13 s (20 k-points) and 14 s (24 k-points) on 4 vCPUs (AMD EPYC).", "revPBE+D3 relaxation, 3 runs (16 atoms): from 15 s (18 k-points, 6 steps) to 26 s (20 k-points, 9 steps) on 4 vCPUs (AMD EPYC), summing to 59 s.", "revPBE+D3 relaxation (16 atoms, 96 k-points, 2 steps): 9 s on 16 vCPUs (AMD EPYC).", "revPBE+D3 single point with band energies (16 atoms, 32 k-points, bands at 87 k-points): 8 s on 16 vCPUs (AMD EPYC).", "revPBE+D3 single point with band energies, 2 runs (16 atoms, 32 k-points): 11 s (bands at 20 k-points) and 19 s (bands at 33 k-points) on 4 vCPUs (AMD EPYC).", "s-dftd3, D3 dispersion energies at several volumes (16 atoms): 1 s on 4 vCPUs (AMD EPYC).", "Together these used 12 vCPU-minutes."]}}